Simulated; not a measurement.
{"formula": "BN", "space_group": "P6_3/mmc", "property": "Seebeck coefficient against doping and temperature", "of": {"carriers": "electrons"}, "method": {"name": "Boltzmann equation at a constant relaxation time, on HSE06's bands with spin–orbit coupling, as our own script fitted them to its levels and r²SCAN's", "program": "The DFT code and BoltzTraP2 26.3.1", "known_error": "In our only tests with gaps over 1 eV in r²SCAN, on three oxides and TiCoSb, whose gaps reach 2.2 eV, it fell short of all 14 measured coefficients, typically by a third."}, "notes": ["BoltzTraP2 interpolated the bands from 395 k-points that symmetry leaves distinct, and misses further points near the edges by about 3 meV.", "Each mass is that of one parabolic band with as many electrons and the same conductivity or Seebeck coefficient.", "The values without an axis are for grains of all orientations side by side.", "While one sign of carrier conducts, the coefficient depends on how the relaxation time changes with energy, and not on its length. The second set of values has scattering in proportion to the density of states, which in doped crystals missed measurements by more, nearly always falling short, and sometimes had the wrong sign.", "Doping only moves the Fermi level in the static crystal's bands, which is crude at 10²¹ per cm³. Phonon drag and polarons are left out, and whether the crystal can be so doped or so heated isn't calculated.", "The remaining notes are on the crystal's structure and ground state.", "The gap in r²SCAN+rVV10 is typically 20 to 30% too narrow, by our tests."], "caution": "Some of these results are doubtful; see the notes after them.", "values": {"net_doping_per_cm3": [1e+18, 1e+19, 1e+20, 1e+21], "seebeck_coefficient_microvolt_per_K": {"300 K": [-602, -405, -213, -66], "600 K": [-690, -491, -296, -121], "900 K": [-743, -545, -348, -165]}, "seebeck_coefficient_with_scattering_by_density_of_states_microvolt_per_K": {"300 K": [-559, -362, -176, -44], "600 K": [-646, -448, -254, -85], "900 K": [-694, -496, -299, -117]}, "seebeck_coefficient_by_axis_microvolt_per_K": {"a": {"300 K": [-601, -403, -212, -65], "600 K": [-688, -489, -294, -119], "900 K": [-740, -542, -345, -162]}, "c": {"300 K": [-618, -420, -228, -74], "600 K": [-709, -511, -315, -138], "900 K": [-767, -569, -372, -188]}}, "conductivity_over_relaxation_time_1e18_per_ohm_m_s": {"300 K": [0.045, 0.45, 4.5, 45], "600 K": [0.045, 0.45, 4.5, 45], "900 K": [0.045, 0.45, 4.4, 44]}, "conductivity_over_relaxation_time_by_axis_1e18_per_ohm_m_s": {"a": {"300 K": [0.063, 0.63, 6.3, 61], "600 K": [0.062, 0.62, 6.2, 60], "900 K": [0.06, 0.6, 6.0, 58]}, "c": {"300 K": [0.011, 0.11, 1.1, 13], "600 K": [0.012, 0.12, 1.2, 14], "900 K": [0.013, 0.13, 1.3, 15]}}, "fermi_level_above_the_conduction_band_bottom_eV": {"300 K": [-0.12, -0.06, 0.01, 0.15], "600 K": [-0.29, -0.17, -0.04, 0.14], "900 K": [-0.48, -0.3, -0.11, 0.12]}, "conductivity_mass_in_electron_masses": {"300 K": [0.62, 0.62, 0.62, 0.62], "600 K": [0.62, 0.62, 0.62, 0.63], "900 K": [0.63, 0.63, 0.63, 0.64]}, "seebeck_mass_in_electron_masses": {"300 K": [2.3, 2.3, 2.3, 2.2], "600 K": [2.3, 2.3, 2.3, 2.3], "900 K": [2.3, 2.3, 2.3, 2.3]}, "highest_power_factor_over_relaxation_time_1e10_W_per_m_K2_s": {"300 K": 24, "600 K": 66, "900 K": 120}, "doping_at_that_power_factor_per_cm3": {"300 K": 3e+20, "600 K": 9e+20, "900 K": 1e+21}, "seebeck_coefficient_at_that_power_factor_microvolt_per_K": {"300 K": -136, "600 K": -131, "900 K": -165}, "gap_of_these_bands_eV": 5.52}, "structure": {"cell": {"a": 2.501, "c": 6.525}, "sites": [["B", "2c", "1/3", "2/3", 0.25], ["N", "2d", "1/3", "2/3", 0.75]], "relaxed_in": "r²SCAN+rVV10", "starting_structure": "a measured one from the Crystallography Open Database"}, "ground_state": {"method": "r²SCAN+rVV10", "program": "dft", "energy_above_hull_meV_per_atom": 0, "magnetic_order": "none"}, "notes_on_the_results": {"notes": ["The bands are r²SCAN's, corrected by a fit to HSE06's own levels at 68 k-points. Near the edges the fit misses a point that is left out of it by about 1 meV, on average.", "The bands have a gap of 5.52 eV, against a gap of 4.76 eV in r²SCAN with spin–orbit coupling.", "Within 0.3 eV of their bottom, the conduction bands have minima at M (3 valleys). Valleys with a barrier of under 15 meV between them count as one.", "The highest power factor is sought among the dopings of 10¹⁷ to 10²¹ per cm³ that give the coefficient the carriers' own sign, and leave the Fermi level within 0.5 eV of the gap. At 900 K it is still rising at one of those limits."]}, "run_times": {"this_property": ["r²SCAN single point, 2 runs (4 atoms): 1 s (324 k-points) and 2 s (1,350 k-points) on 4 vCPUs (AMD EPYC).", "r²SCAN single point with band energies, 3 runs (4 atoms, 324 k-points): from 1 s (bands at 38 k-points) to 2 s (bands at 140 k-points) on 4 vCPUs (AMD EPYC), summing to 4 s.", "r²SCAN+SOC single point with band energies, 4 runs (4 atoms, 324 k-points): from 5 s (bands at 20 k-points) to 12 s (bands at 139 k-points) on 4 vCPUs, summing to 36 s.", "Gaussian-process model of a hybrid's correction to the bands, 3 runs: 1 to 2 s each on 4 vCPUs (AMD EPYC), summing to 5 s.", "HSE06+SOC single point with band energies, 2 runs (4 atoms, 192 k-points, light settings): 70 s (bands at 28 k-points) and 90 s (bands at 20 k-points) on 16 vCPUs.", "BoltzTraP2, band interpolation and Boltzmann transport (4 atoms, 4 bands, 395 irreducible k-points): 14 s on 4 vCPUs (AMD EPYC).", "BoltzTraP2, band interpolation and search for valleys (4 atoms, 4 bands, 395 irreducible k-points): 10 s on 4 vCPUs (AMD EPYC).", "Together these used 47 vCPU-minutes."]}}